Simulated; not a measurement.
{"formula": "Sr2SeS", "space_group": "P4/nmm", "property": "refractive index and optical absorption", "method": {"name": "r²SCAN+rVV10 by independent particles, moved to HSE06's gap, without excitons, local fields, phonons or spin–orbit coupling", "program": "dft", "known_error": "In our tests on 54 crystals with direct gaps over 1.2 eV, it missed the refractive index measured below the gap by 3% on average, while Abbe numbers were about a quarter too high, and absorption near the edge was often only half the measured."}, "notes": ["The onsets share the error of HSE06's gap. In our tests on 150 semiconductors to which it gave 1 to 4 eV, HSE06 missed the measured gap by 0.3 eV on average, and was up to about 1 eV too narrow in ionic ones.", "The remaining notes are on the crystal's structure and ground state.", "The gap in r²SCAN+rVV10 is typically 20 to 30% too narrow, by our tests."], "caution": "Some of these results are doubtful; see the notes after them.", "values": {"refractive_index_at_long_wavelengths": 2.13, "electronic_permittivity": 4.53, "refractive_index_at_589_nm": 2.22, "birefringence_at_long_wavelengths": 0.001, "birefringence_at_589_nm": 0.002, "abbe_number": 16, "onset_of_direct_absorption_at_1_per_μm_eV": 3.6, "onset_above_band_gap_eV": 0.45, "onset_of_direct_absorption_at_10_per_μm_eV": 3.91, "direct_absorption_at_589_nm_per_μm": 0, "efficiency_of_an_ideal_solar_cell_0.5_μm_thick_by_direct_absorption_percent": 0.9}, "structure": {"origin_choice": 2, "cell": {"a": 4.339, "c": 12.253}, "sites": [["Sr", "2c", 0.25, 0.25, 0.1206], ["Sr", "2c", 0.25, 0.25, 0.6299], ["Se", "2c", 0.25, 0.25, 0.3735], ["S", "2c", 0.25, 0.25, 0.8769]], "relaxed_in": "r²SCAN+rVV10", "starting_structure": "a calculated one from the Open Quantum Materials Database"}, "ground_state": {"method": "r²SCAN+rVV10", "program": "dft", "energy_above_hull_meV_per_atom": 9, "magnetic_order": "none"}, "notes_on_the_results": {"notes": ["Every transition is moved up by 0.52 eV, which makes the least direct gap 3.14 eV, as in HSE06. That is also its band gap.", "The transition across r²SCAN+rVV10's least direct gap, at Γ, is forbidden or nearly so: its Kane energy 2|p|²/m is under 0.01 eV. The first transition at that point whose mean Kane energy is 1 eV or more lies 0.36 eV higher.", "Direct absorption that is under 1 per μm, but can still matter in a thick piece, begins at the least direct gap of 3.14 eV.", "Some polarisation reaches 1 per μm at 3.53 eV, and at 3.75 eV all of them do, a spread of 0.21 eV. By axis, it is first reached at 3.53 eV across c and 3.75 eV along c.", "Up to 10 eV, the mean ε₂, smoothed by 0.1 eV, has peaks of 6.7 at 7.0 eV and 6.8 at 7.8 eV.", "Sunlight (AM1.5G) offers 1.2 mA/cm² above the band gap of 3.14 eV, of which a film 500 nm thick on a mirror, with no reflection at its front, absorbs 0.3. With only the radiative loss of a perfect absorber with that gap, a film's efficiency would be 0.9%.", "Spin–orbit coupling, which is left out, narrows the least direct gap by 0.13 eV, and may move the onsets by as much."]}, "run_times": {"this_property": ["HSE06 single point with band energies (8 atoms, 36 k-points, bands at 1 k-point): 10 s on 16 vCPUs (AMD EPYC).", "r²SCAN+rVV10 single point with independent-particle optics (8 atoms, 100 k-points, 50-point k-mesh for the optics, 104 bands, k·p interpolation between the k-points): 42 s on 4 vCPUs (AMD EPYC).", "r²SCAN+rVV10 single point with independent-particle optics (8 atoms, 100 k-points, 1 k-point for the optics, 38 empty bands): 17 s on 4 vCPUs (AMD EPYC).", "Together these used 6.6 vCPU-minutes."]}}